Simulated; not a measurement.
{"formula": "GeSb2Te4", "space_group": "R-3m", "property": "core-level shift in X-ray photoemission", "of": {"line": "Sb 3d", "reference": "antimony, in space group 166"}, "method": {"name": "r²SCAN without spin–orbit coupling, with a core electron taken out of one atom in a supercell of 112 atoms, and the valence electrons relaxed (ΔSCF). Our own script subtracts the reference crystal's result", "program": "VASP 6.6.1, with our DFT code and pydefect 0.10.1 for a charged supercell's images", "known_error": "In our tests on 31 lines of mostly covalent crystals with a gap and no oxygen or halogen, it missed the measured shifts by 0.3 eV on average, usually too high, and by about 0.9 in diamond, AlN and ZnS, while in ionic oxides most shifts were about 1 eV too high."}, "notes": ["The hole leaves the supercell charged. The screening part includes a correction of +0.03 eV for its periodic images, with the electrons' permittivity of 29.0 to 49.6 that our DFT code gives in r²SCAN.", "Counted from the valence band's top, as the known error's measurements of such crystals are too, a shift tells as much of that top as of the atom's charge. Counted from the Fermi level, as most spectra are, the line would lie higher by up to that top's real distance from the conduction band. The top is r²SCAN's, whose error differs between kinds of state, so a small shift between two crystals with unlike tops may be the functional's.", "If the valence band's top is mainly of the p states of Te, spin–orbit coupling would raise it, and the shift with it, by tenths of an eV.", "A positive shift is a higher binding energy than the reference's. The initial-state part is from the level's depth in the ground state, and the screening part is positive where the hole is screened less well than in the reference. Satellites, vibrations and surfaces are left out.", "The level's depth is from the crystal's own cell, and the screening part from two runs of the supercell with the same settings, with the hole and without. There the hole's atom is a species of its own, and the others may have softer PAW files.", "The reference was calculated at its measured structure.", "The remaining notes are on the crystal's structure and ground state.", "Without spin–orbit coupling, a narrow gap in r²SCAN+rVV10 of a compound of Sb, Te, Hg or Tl can be too wide as well as too narrow.", "With spin–orbit coupling a gap in r²SCAN+rVV10 is usually too narrow, so it needn't be nearer the real one than the gap without."], "values": {"binding_energy_from_the_valence_band_top_eV": 528.76, "binding_energy_shift_eV": 0.56, "initial_state_part_eV": 0.35, "screening_part_eV": 0.21, "counted_from": "the valence band's top", "reference_counted_from": "the Fermi level"}, "structure": {"cell": {"a": 4.26, "c": 41.382}, "sites": [["Ge", "3a", 0, 0, 0], ["Sb", "6c", 0, 0, 0.4224], ["Te", "6c", 0, 0, 0.1302], ["Te", "6c", 0, 0, 0.2928]], "relaxed_in": "r²SCAN+rVV10", "starting_structure": "a calculated one from the Alexandria database"}, "ground_state": {"method": "r²SCAN+rVV10", "program": "our DFT code", "energy_above_hull_meV_per_atom": 8, "magnetic_order": "none"}, "run_times": {"this_property": ["Our DFT code, r²SCAN DFPT permittivity and Born charges with their ground state (7 atoms, 169 k-points, 289-point k-mesh for the density and further k-points of its own for the field's response): 80 s on 16 vCPUs (AMD EPYC).", "pydefect, image-charge correction: 2 s on 4 vCPUs (AMD EPYC).", "Its runs, timed or not, include those on its reference."]}}